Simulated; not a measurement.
{"formula": "BaRh2Zn5", "space_group": "Immm", "property": "plasma frequency and Fermi velocity", "method": {"name": "r²SCAN", "program": "The DFT code and BoltzTraP2 26.3.1", "known_error": "In our tests on 28 metals, its plasma frequencies missed the measured ones by 13% in the median and were mostly too high, most of all in the magnets Fe and FeSn, at 1.7 and 2.6 times the measured."}, "notes": ["BoltzTraP2 interpolated the bands from 1976 irreducible k-points. The sums over the Fermi surface are at 300 K, without spin–orbit coupling. The plasma frequency is Drude's, unscreened. All electrons are taken to have one mean free path λ, which isn't calculated. Correlations that make electrons heavier are left out."], "structure": {"cell": {"a": 4.202, "b": 7.324, "c": 10.422}, "sites": [["Ba", "2a", 0, 0, 0], ["Rh", "4j", 0.5, 0, 0.2679], ["Zn", "2d", 0.5, 0, 0.5], ["Zn", "8l", 0, 0.18, 0.3181]], "relaxed_in": "r²SCAN", "starting_structure": "a calculated one from the Alexandria database"}, "values": {"plasma_frequency_eV": 4.31, "rms_fermi_velocity_1e5_m_per_s": 5.91, "resistivity_times_mean_free_path_1e-16_ohm_m2": 16.9, "lowest_plasma_frequency_eV": 3.42, "highest_plasma_frequency_eV": 5.06, "resistivity_times_mean_free_path_along_best_axis_1e-16_ohm_m2": 12.4, "resistivity_times_mean_free_path_along_worst_axis_1e-16_ohm_m2": 25.9}, "ground_state": {"method": "r²SCAN", "program": "dft", "energy_above_hull_meV_per_atom": 88, "magnetic_order": "none"}, "notes_on_the_results": {"notes": ["The plasma frequency is 5.06 eV along a, 4.30 along b and 3.42 along c, with a root mean square of 4.31. On their own k-mesh, these sums have 0.41 states per eV and atom at the Fermi level.", "The resistivity times λ is 12.4 × 10⁻¹⁶ Ω m² along a, 17.2 along b and 25.9 along c, with a harmonic mean of 16.9."]}, "run_times": {"this_property": ["r²SCAN single point with band energies (8 atoms, 288 k-points, bands at 98 k-points): 19 s on 4 vCPUs (AMD EPYC).", "r²SCAN single point with band energies, 6 runs (8 atoms, 288 k-points): from 16 s (bands at 320 k-points) to 29 s (bands at 1,976 k-points) on 16 vCPUs (AMD EPYC), summing to 2.0 min.", "BoltzTraP2, band interpolation and Boltzmann transport, 4 runs (8 atoms, 5 bands): from 8 s (244 irreducible k-points) to 26 s (1,976 irreducible k-points) on 4 vCPUs (AMD EPYC), summing to 53 s.", "Together these used 38 vCPU-minutes."]}}